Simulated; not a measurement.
{"formula": "Eu2ScMoO6", "space_group": "P2_1/c", "property": "magnetic ground state among collinear orders", "method": {"name": "r²SCAN+U (U = 2.7 eV on Mo)", "program": "dft", "known_error": "On oxides and halides with a U in our tests, it told rightly whether a magnet has a net moment or is an antiferromagnet in 158 of 184, missed measured ordered moments by 0.3 μB on average, and gave an order to 10 of 11 that really have none. Its competing phases and elements may have used any of our builds. Put on one zero, their energies agreed within 0.13 meV per atom in nine of ten, but about one magnetic run in fifty ended in another state."}, "notes": ["The moments are spins alone, and a site's is that within a sphere whose radius is about 0.4 of its atom's shortest bond. That holds only a third to three quarters of a 4d or 5d ion's spin.", "The polarisation is averaged over about 0.1 eV.", "r²SCAN can make the volume of a compound of divalent Eu 5% too small. It also binds trivalent Eu too weakly, by about 0.6 eV for each Eu atom beyond its usual error, in our test against measurement."], "caution": "Some of these results are doubtful; see the notes after them.", "values": {"magnetic_order": "ferromagnetic", "kind_of_order_is_decided_in_this_method": false, "net_moment_μB_per_formula_unit": 15.0, "magnetisation_T": 1.37, "site_moments_μB": {"Eu": 6.35, "Mo": 1.11}, "spin_polarisation_at_fermi_level_percent": 100, "whole_band_gap_of_the_insulating_spin_eV": 4.11, "list_of_orders": [{"order": "parallel spins", "energy_meV_per_magnetic_atom": 0}, {"order": "spins opposed in all of the Mo–Mo pairs at 5.59 Å, all at 5.63 Å, all of the Eu–Eu pairs at 3.93 Å and none of the Eu–Mo pairs at 3.27 Å", "energy_meV_per_magnetic_atom": 3.3}, {"order": "spins opposed in none of the Mo–Mo pairs at 5.59 Å, all at 5.63 Å, none of the Eu–Eu pairs at 3.93 Å and half of the Eu–Mo pairs at 3.27 Å", "energy_meV_per_magnetic_atom": 4.4}, {"order": "Eu opposed to Mo (spins opposed in none of the Mo–Mo pairs at 5.59 Å, none at 5.63 Å, none of the Eu–Eu pairs at 3.93 Å and all of the Eu–Mo pairs at 3.27 Å)", "energy_meV_per_magnetic_atom": 6.0}]}, "structure": {"cell": {"a": 5.594, "b": 5.757, "c": 9.674, "beta": 125.02}, "sites": [["Eu", "4e", 0.2614, 0.0471, 0.7513], ["Sc", "2a", 0, 0, 0], ["Mo", "2d", 0.5, 0, 0.5], ["O", "4e", 0.1636, 0.03, 0.2556], ["O", "4e", 0.2549, 0.6976, 0.0461], ["O", "4e", 0.3468, 0.2016, 0.049]], "relaxed_in": "r²SCAN+U (U = 2.7 eV on Mo)", "starting_structure": "a guess, made by putting other elements into another crystal's structure, and relaxing or resizing it with learned potentials"}, "ground_state": {"method": "r²SCAN+U", "program": "dft", "energy_above_hull_meV_per_atom": 0}, "notes_on_the_results": {"notes": ["By their coarse meshes of k-points, the list's energies can be several meV off.", "One compound that might be among its lowest competing phases, Eu₄Mo₄O₁₁ (from the Materials Project, space group Pbam, with 76 atoms in its primitive cell), went uncalculated, so the energy above the hull may be too low.", "Its Eu has a moment of about 6 μB, which marks it as trivalent, or nearly so. The real trivalent ion has no moment in its ground state, since its orbital moment, which is left out here, cancels its spin. r²SCAN+U also puts its one empty majority-spin 4f level at or just above the Fermi level, which closes any real gap or makes it far too narrow.", "The magnetic order is undecided, since the lowest states are too close to rank with confidence. One of them has opposed spins and no net moment, and the values are for another.", "This is the lowest state found from 20 collinear starts. The list's distances and energies, per Eu or Mo atom, are from rougher runs with fewer k-points, on the structure relaxed from parallel spins. With the two compared states relaxed and with the full k-points, the best other state lies 2.3 meV per Eu or Mo atom higher. The list leaves out further states, from +4.8 up.", "The electrons with a U may settle in several states, and this is the lowest that a search found in this cell.", "It is a half-metal, with its gap in the minority spin. r²SCAN puts europium's filled 4f states too high, which often closes a gap, and then makes its magnetic order and spin polarisation unreliable. In that functional the crystal's electrons nearly fill whole bands, so the real one may well be a semiconductor."]}}